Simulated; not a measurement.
{"material": "amorphous Sb₂₃Se₇₇", "family": "chalcogenide glasses", "design": {"Ge": 0, "As": 0, "Sb": 23, "Si": 0, "Ga": 0, "chalcogens": {"Se": 100}}, "nominal_atomic_percent": {"Sb": 23, "Se": 77.0}, "method": "Two learned potentials were used, both NEPs fitted to r²SCAN-D3. The second is the first, fitted further with 1,739 structures of Sb with S, Se or Te. The first cooled 16 melts of about 400 atoms from 1400 K at 0.5 K/ps in LAMMPS. The second cooled 16 melts of about 400 atoms from 1400 K at 0.5 K/ps in LAMMPS. The melts were cooled under 0.1 GPa, which was then released. The density and the number density are the first potential's, at 300 K, over the 16 of its glasses that stayed amorphous. The neighbours are the second's, at 300 K, over the 16 of its own that stayed amorphous, and its density is given apart, as that hasn't been compared with measurements. The mean coordination counts an atom's neighbours, which lie within 1.18 times the sum of the covalent radii. The neighbours are counted in the same way. The rest are means over small cells of about 78 atoms, which the second potential quenched faster, at its own density. r²SCAN-D3 in the DFT code relaxed the atoms without spin, with the volume held, and HSE06 was run on the result. A gap lies between a cell's highest filled and lowest empty levels at Γ. The gap without tail states leaves about four orbitals per hundred atoms out of each band. The formation energy is from the elements' crystals, with no correction. The quench is many orders of magnitude faster than any real melt's, and the glass has no hydrogen or pores, so a deposited film may be denser or lighter. This composition may crystallise or unmix when it is really melted. The potentials' structures are approximate, which can leave the gaps a little too narrow, and the second's haven't been compared with measurements. No glass with Sb and without Ge was compared with measurements. In such selenides the first potential has given Sb four Se at 2.72 Å, where measured Ge–Ga–Sb–Se glasses have three at 2.58 Å, so its network, and with it the density, may be an artefact.", "check_against_measurements": {"summary": "This method's density was compared with 44 bulk chalcogenide glasses. It was 5% low on average and 12% low at worst, and a change between any two was off by 4.4% (root mean square). Between like glasses of one series it did no better than keeping the volume of an atom constant. The error follows the composition, for a reason that is unchecked. Ge–As–Se glasses with at most 25% Ge and at least 60% Se were 6 to 10% too light and GeS₂ 12%, while selenides with 33 to 40% Ge were within 2%, glasses with Ga within about 3%, and tellurides 0 to 5% too light. The number density is the same quantity over the known mean mass, so it has the same errors. No deposited film was compared, and nor was any gap, formation energy or coordination number.", "properties": {"density": {"bar": "met", "least_change_taken_as_resolved": "13%"}, "number density": {"bar": "met", "least_change_taken_as_resolved": "13%"}}}, "density_g_per_cm3": {"mean": 4.877, "standard_error": 0.01}, "atoms_per_nm3": {"mean": 33.073, "standard_error": 0.066}, "mean_coordination": {"mean": 2.306, "standard_error": 0.007}, "formation_energy_ev_per_atom": {"mean": -0.059, "standard_error": 0.002}, "r2scan_gap_ev": null, "r2scan_gap_without_tail_states_ev": {"mean": 1.471, "standard_error": 0.036}, "hse06_gap_ev": null, "hse06_gap_without_tail_states_ev": {"mean": 1.946, "standard_error": 0.045}, "each_glass_density_g_per_cm3": [4.889, 4.944, 4.828, 4.903, 4.882, 4.935, 4.805, 4.894, 4.897, 4.881, 4.815, 4.862, 4.871, 4.852, 4.907, 4.873], "neighbours": {"Sb": {"Se": {"number": 3.179, "distance_angstrom": 2.671}}, "Se": {"Sb": {"number": 0.949, "distance_angstrom": 2.671}, "Se": {"number": 1.095, "distance_angstrom": 2.364}}}, "small_cells": {"asked": 6, "relaxed": 6, "with_hse06": 6, "whose_relaxation_ended_early": 0, "with_crystalline_order": 0}, "second_potentials_density_g_per_cm3": {"mean": 4.719, "standard_error": 0.008}, "notes_on_the_results": {"why_null": "Values of r2scan_gap_ev and hse06_gap_ev that aren't known to be sound are left out."}, "run_times": ["the first learned potential's quench at 0.5 K/ps in LAMMPS, 4 melts to a run, 4 runs (400 atoms): 6,421 to 6,570 s each on 4 vCPUs (AMD EPYC).", "the second learned potential's quench at 0.5 K/ps in LAMMPS, 16 melts to a run: 4,441 s on 16 vCPUs (Intel Xeon).", "the second learned potential's quench of small cells in LAMMPS, 6 cells to a run: 155 s on 8 vCPUs (AMD EPYC).", "r²SCAN-D3 relaxation of the atoms in the DFT code, 6 cells to a run: 281 s on 16 vCPUs (AMD EPYC).", "HSE06 single point, 6 cells to a run: 548 s on 16 vCPUs (Intel Xeon).", "r²SCAN-D3 single point, 6 cells to a run: 82 s on 16 vCPUs (Intel Xeon)."]}